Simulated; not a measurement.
{"formula": "BaPtF6", "space_group": "R-3m", "property": "refractive index and optical absorption", "method": {"name": "r²SCAN by independent particles, moved to HSE06's gap, without excitons, local fields, phonons or spin–orbit coupling", "program": "dft", "known_error": "In our tests on 54 crystals with direct gaps over 1.2 eV, it missed the refractive index measured below the gap by 3% on average, while Abbe numbers were about a quarter too high, and absorption near the edge was often only half the measured."}, "notes": ["If p, d or f levels of Pt form a band edge, spin–orbit coupling mixes them, which can brighten a weak or forbidden transition, though not one that parity forbids.", "If this gap lies between the filled and the empty d levels of Pt, excitations within that shell can absorb light far below it.", "The onsets share the error of HSE06's gap. We have no test on such crystals, and in our tests on nine compounds of Pd, Pt or Ir without moments, none an oxide, fluoride or chloride, HSE06 missed the measured gap by 0.3 eV on average, either way.", "Coordinates of k are in the reciprocal axes of the conventional cell.", "The remaining notes are on the crystal's structure and ground state.", "In our tests on compounds of Rh, Ir, Pd, Pt or Au with oxygen or a halogen, the gap in r²SCAN was typically 30 to 50% narrower than HSE06's, which may itself be too wide.", "With spin–orbit coupling a gap in r²SCAN is usually too narrow, so it needn't be nearer the real one than the gap without."], "caution": "Some of these results are doubtful; see the notes after them.", "structure": {"cell": {"a": 7.488, "c": 7.263}, "sites": [["Ba", "3a", 0, 0, 0], ["Pt", "3b", 0, 0, 0.5], ["F", "18h", 0.117, 0.883, 0.6671]], "relaxed_in": "r²SCAN", "starting_structure": "a calculated one from the Open Quantum Materials Database"}, "values": {"refractive_index_at_long_wavelengths": 1.66, "electronic_permittivity": 2.74, "refractive_index_at_589_nm": 1.67, "refractive_index_at_589_nm_by_polarisation": {"across c": 1.66, "along c": 1.71}, "birefringence_at_long_wavelengths": 0.054, "birefringence_at_589_nm": 0.057, "abbe_number": 52, "onset_of_direct_absorption_at_1_per_μm_eV": 5.02, "onset_above_band_gap_eV": 0.22, "onset_of_direct_absorption_at_10_per_μm_eV": 7.16, "direct_absorption_at_589_nm_per_μm": 0, "efficiency_of_an_ideal_solar_cell_0.5_μm_thick_by_direct_absorption_percent": 0.0}, "ground_state": {"method": "r²SCAN", "program": "dft", "energy_above_hull_meV_per_atom": 5, "magnetic_order": "none"}, "notes_on_the_results": {"notes": ["Every transition is moved up by 1.69 eV, which makes the least direct gap 4.86 eV, as in HSE06. The band gap in HSE06 is 4.80 eV, and without phonons nothing is absorbed between the two.", "The transition across r²SCAN's least direct gap, at the zone-boundary point k = (0.5, 0.5, 0), is forbidden or nearly so: its Kane energy 2|p|²/m is under 0.01 eV. No transition at that point up to 3.0 eV higher has a mean Kane energy of 1 eV.", "The polarisations' onsets lie close together: their spread, from where one reaches 1 per μm to where all do, is 0.01 eV.", "Up to 12 eV, the mean ε₂, smoothed, has peaks of 0.25 at 5.2 eV, 3.7 at 7.8 eV and 5.2 at 9.0 eV.", "Spin–orbit coupling, which is left out, narrows the least direct gap by 0.20 eV, and may move the onsets by as much.", "The remaining notes are on the crystal's structure and ground state.", "The crystal lies 5 meV per atom above another structure of this formula, one from OQMD in space group R-3."]}, "run_times": {"this_property": ["HSE06 single point with band energies (8 atoms, 54 k-points, bands at 3 k-points): 11 s on 16 vCPUs (AMD EPYC).", "r²SCAN single point with independent-particle optics, 2 runs (8 atoms, 175 k-points): 7 s (1 k-point for the optics, 24 empty bands) and 2.5 min (36 empty bands) on 4 vCPUs (AMD EPYC).", "Together these used 13 vCPU-minutes."]}}